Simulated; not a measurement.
{"formula": "Ba2Al2O5", "space_group": "Imma", "property": "point defect", "of": {"defect": "interstitial Ba"}, "method": {"name": "r²SCAN supercell at one k-point, searched from several starting structures in PBEsol, corrected for its size, and set against HSE06's band edges", "program": "VASP 6.6.1, with our DFT code for the band edges and the permittivity, and pydefect 0.10.1 for the correction", "known_error": "This sort of defect wasn't checked systematically, but donors' levels deeper than 0.1 eV were 0.4 eV from measured ones on average, and anion vacancies' 0.6 eV; formation energies were 0.5 eV off for Schottky and Frenkel pairs, nearly all in halides, and a like calculation of neutral oxygen vacancies was 0.8 eV off."}, "notes": ["Charges from +2 to 0 were calculated, in a supercell of 90 atoms whose images lie 11.7 Å apart. There, at one mean-value k-point, away from Γ, VASP relaxed seven defect structures with PBEsol, and then, with r²SCAN, the best at each charge that the defect held. A relaxation stops, often at its first step in the second functional, once it is predicted to gain under 4 meV more in the first or 8 meV in the second, and that gain is counted. One that runs out of steps may have up to 50 meV left. The size correction (after Kumagai and Oba) uses a static permittivity of 20 to 25 by axis.", "Only its likeliest places were calculated, so a lower one may have been missed. Only the nearest neighbours are listed, so longer bonds may be left out.", "The remaining notes are on the crystal's structure and ground state.", "The gap in r²SCAN is typically 20 to 30% too narrow, by our tests."], "caution": "Some of these results are doubtful; see the notes after them.", "structure": {"cell": {"a": 5.687, "b": 14.811, "c": 5.812}, "sites": [["Ba", "8h", 0, 0.1184, 0.5072], ["Al", "4a", 0, 0, 0], ["Al", "4e", 0, 0.25, 0.0748], ["O", "4c", 0.25, 0.25, 0.25], ["O", "8g", 0.25, 0.0063, 0.25], ["O", "8h", 0, 0.1399, 0.9576]], "relaxed_in": "r²SCAN", "starting_structure": "a guess, made by putting other elements into a known structure and scaling its cell"}, "values": {"stable_charges": null, "transition_levels": null, "formation_energy_with_fermi_level_at_valence_band_top_eV": null, "formation_energy_with_fermi_level_in_mid_gap_eV": null}, "ground_state": {"method": "r²SCAN", "program": "our DFT code", "energy_above_hull_meV_per_atom": 141, "magnetic_order": "none"}, "notes_on_the_results": {"notes": ["The band edges are HSE06's, by our DFT code, 4.2 eV apart. Aligned by the mean electrostatic potential, HSE06's valence-band top lies 0.81 eV below r²SCAN's, and its conduction-band bottom 0.21 eV above r²SCAN's, whose gap is 3.14 eV with the supercell's settings. Unless it is said below, a deep level stays put while those edges move, so its depth changes by that edge's shift.", "The defect's levels aren't settled, since at a charge of +2 the whole cell rearranged. Started from the same rearrangement, the perfect supercell falls by 1.28 eV in PBEsol, so at the search's rough settings the crystal itself isn't stable.", "The study goes on without counting those runs of the defect, so none of the numbers below is settled. As the Fermi level rises through the gap, the defect's charge goes from +2 to +1, then 0. (+2/+1) lies 3.25 eV above the valence-band top and 0.91 eV below the conduction-band bottom: its electron traps itself on a single Ba (one with 6 O neighbours). That comes from the closed shell's own orbital, counted from the band edge, which avoids the self-interaction that spreads such a carrier. This level moves with that edge, so HSE06's shift is no part of its depth. In our tests an electron that spreads this far over its neighbours came out up to 1 eV deeper than in HSE06, where that charge often wasn't stable. (+1/0) isn't settled: it comes out 4.12 eV above the valence-band top and 0.04 eV below the conduction-band bottom, but would move towards the trapped electron's level by as much as that one is too deep. The crossing (+2/0) doesn't depend on that, and lies 3.69 eV above the valence-band top.", "At a charge of +2, it has 6 O at 2.54 to 2.84 Å, 2 Al at 2.63 Å and 4 Ba at 3.06 Å. At a charge of 0, it has 2 Al at 2.56 Å, 6 O at 2.68 to 2.79 Å and 4 Ba at 3.03 Å. At a charge of +1 the defect has the trapped electron. 45% of its orbital is on one Ba. The Ba's 6 bonds to O, of 2.54 to 2.84 Å, lengthen by between 0.00 and 0.07 Å.", "Formation energy, not settled: 4.40 eV with the Fermi level in mid-gap (0.24 eV at the valence-band top and 7.61 eV at the conduction-band bottom), under the conditions of growth that favour the defect most, with a chemical potential, counted from the element at 0 K, of −0.13 eV for Ba, in equilibrium with solid Ba₃Al₄O₉ (structure by analogy), solid Ba₄Al₂O₇ from the Materials Project and solid Ba₃AlO₄ from the Materials Project. Under the conditions that favour it least, it costs 4.44 eV more. These energies put the crystal 141 meV per atom above its competing phases of other formulas, so it is taken as level with them, which narrows the chemical potentials' range or fixes them.", "At a charge of +1 the defect can capture a hole from the valence-band top, which frees 3.25 eV. Its luminescence isn't settled, since its levels aren't, so these numbers are only for information. The atoms then move, by 1.6 amu^½ Å in mass-weighted distance, and give 0.75 eV to phonons, so the emission peaks at 2.50 eV. Of that relaxation, 0.42 eV is the correction for the cell's size, mostly for the ions' polarisation beyond it. The motion and its forces are only those within the cell. By the forces that set off that motion, the phonons' mean energy is 55 meV, and so the Huang–Rhys factor is 14. That makes the band 0.48 eV wide at half its height in the cold, and 0.54 eV at 300 K. The two states' parabolas cross 2.1 eV up, which is the classical barrier to capture without light. Any error in HSE06's gap passes into these energies.", "At a charge of +2 at least one starting structure didn't settle, or rearranged the whole cell, and is left out. No run was made at a negative charge, since the search stops where PBEsol shows no level of the defect's own for more electrons, so such a state isn't ruled out.", "These further numbers aren't settled. Another state at a charge of +2 isn't counted, since the whole cell rearranged. If it is counted, then by r²SCAN's own states, at +2, +1 and 0, without the trapped one, the charge is +2 throughout the gap. A rearranged cell's energy may include the 1.28 eV that the perfect supercell gains too. The formation energy in mid-gap is then −0.46 eV, under the conditions of growth that favour the defect most.", "The remaining notes are on the crystal's structure and ground state.", "The crystal's relaxation began in space group Ima2 with 18 atoms in the primitive cell, and ended within 0.03 Å of the higher symmetry of space group Imma."]}, "run_times": {"this_property": ["Our DFT code, r²SCAN single point (18 atoms, 36 k-points): 5 s on 4 vCPUs (AMD EPYC).", "Our DFT code, HSE06 single point with band energies (18 atoms, 32 k-points, bands at 1 k-point): 53 s on 16 vCPUs (AMD EPYC).", "Our DFT code, r²SCAN single point with band energies (18 atoms, 75 k-points, bands at 4 k-points): 8 s on 4 vCPUs (AMD EPYC).", "Our DFT code, r²SCAN DFPT Γ-point phonons, permittivity and Born charges with their ground state (18 atoms, 36 k-points, further k-points of its own for the field's response): 25 s on 16 vCPUs (AMD EPYC).", "pydefect, finite-size charge corrections, 13 runs: 2 to 5 s each on 4 vCPUs, summing to 35 s.", "Its runs, timed or not, include those on the perfect crystal, and any on an element, but not those behind its hull of competing phases."]}}